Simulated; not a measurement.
{"formula": "Rb2Yb2SbP", "space_group": "P4mm", "property": "a calculation that gave no result", "of": {"calculation": "an absorption spectrum with spin–orbit coupling", "settings": {"gap": "HSE06", "wavelength": 589, "thickness": 500}}, "method": {"name": "an absorption spectrum with spin–orbit coupling, for the crystal as relaxed in r²SCAN+rVV10", "program": "dft"}, "notes": ["The remaining notes are on the crystal's structure and ground state.", "r²SCAN binds trivalent Yb too weakly, by about 0.6 eV for each Yb atom beyond its usual error, and divalent YbCl₂ by 0.4, in our tests against measurement. It also puts Yb's filled 4f levels too high, which narrows the gap of a compound of divalent Yb or closes it.", "The ground state's two gaps alone don't show whether spin–orbit coupling has inverted the bands.", "With spin–orbit coupling a gap in r²SCAN+rVV10 is usually too narrow, unless the bands are inverted, so it needn't be nearer the real one than the gap without."], "caution": "The crystal's structure or ground state is in some doubt; see the notes after the results.", "structure": {"cell": {"a": 5.086, "c": 8.225}, "sites": [["Rb", "1a", 0, 0, 0], ["Rb", "1b", 0.5, 0.5, 0.2578], ["Yb", "2c", 0.5, 0, 0.6508], ["Sb", "1a", 0, 0, 0.4344], ["P", "1b", 0.5, 0.5, 0.809]], "relaxed_in": "r²SCAN+rVV10", "starting_structure": "a calculated one from the Open Quantum Materials Database"}, "ground_state": {"method": "r²SCAN+rVV10", "program": "dft", "energy_above_hull_meV_per_atom": 103, "magnetic_order": "none"}, "notes_on_the_results": {"notes": ["With spin–orbit coupling r²SCAN's bands have no gap, against 0.22 eV without it, and a metal's spectrum with the coupling hasn't been set up here.", "The remaining notes are on the crystal's structure and ground state.", "In r²SCAN+rVV10, a gap as narrow as this crystal's is often half the real one, or less."]}, "run_times": {"this_calculation": ["r²SCAN single point, 2 runs (6 atoms): 12 s (75 k-points) and 14 s (192 k-points) on 4 vCPUs (Intel Xeon).", "r²SCAN single point with band energies, 2 runs (6 atoms, 100 k-points): 17 s (bands at 28 k-points) and 18 s (bands at 65 k-points) on 4 vCPUs (Intel Xeon).", "r²SCAN+SOC single point with band energies (6 atoms, 64 k-points, with a search for the band edges over many further k-points): 6 s on 16 vCPUs (AMD EPYC).", "Together these used 5.7 vCPU-minutes."]}}